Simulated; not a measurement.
{"formula": "Bi2O2(SO3)", "space_group": "P1", "property": "effective masses", "method": {"name": "r²SCAN without spin–orbit coupling or phonons, as the bare bands' conductivity masses, averaged over each edge's carriers at 300 K", "program": "The DFT code and BoltzTraP2 26.3.1", "known_error": "Without spin–orbit coupling, masses in compounds of Tl, Pb, Bi, Po or At can be far off, and in our tests on two lead chalcogenides were about four times the measured ones or more."}, "notes": ["A carrier's mass is the harmonic mean over directions.", "The distance to the next band is the least at one k-point, among the states within 0.1 eV of the edge.", "Spin–orbit coupling on its heavy atoms can change the masses markedly.", "Coordinates of k are in the reciprocal axes of the conventional cell.", "The remaining notes are on the crystal's structure and ground state.", "With spin–orbit coupling a gap in r²SCAN is usually too narrow, so it needn't be nearer the real one than the gap without."], "values": {"electron_mass_mₑ": 0.82, "electron_masses_by_direction_mₑ": {"at 41° from a": 0.45, "at 38° from the normal to the ac plane": 0.8, "at 5° from c": 5.2}, "electron_density_of_states_mass_mₑ": 1.7, "effective_density_of_conduction_states_at_300_K_per_cm3": 5.6e+19, "conduction_bottom_at": "near k = (0.03, 0.03, −0.22)", "distance_to_the_next_conduction_band_eV": 0.6, "hole_mass_mₑ": 1.0, "hole_masses_by_direction_mₑ": {"at 36° from c": 0.54, "at 44° from the normal to the bc plane": 1.4, "at 22° from the normal to the ac plane": 2.8}, "hole_density_of_states_mass_mₑ": 1.2, "effective_density_of_valence_states_at_300_K_per_cm3": 3.4e+19, "valence_top_at": "zone-boundary point k = (0.5, 0.5, −0.5)", "distance_to_the_next_valence_band_eV": 1.23}, "structure": {"cell": {"a": 4.154, "b": 4.244, "c": 6.966, "alpha": 105.49, "beta": 99.94, "gamma": 91.96}, "sites": [["Bi", "1a", 0, 0, 0], ["Bi", "1a", 0.4468, 0.3031, 0.6461], ["S", "1a", 0.7728, 0.5713, 0.3531], ["O", "1a", 0.1379, 0.5208, 0.3791], ["O", "1a", 0.5254, 0.8237, 0.8094], ["O", "1a", 0.644, 0.3762, 0.128], ["O", "1a", 0.7464, 0.9236, 0.355], ["O", "1a", 1.0029, 0.3303, 0.8113]], "relaxed_in": "r²SCAN", "starting_structure": "a calculated one from the Alexandria database"}, "ground_state": {"method": "r²SCAN", "program": "dft", "energy_above_hull_meV_per_atom": 102, "magnetic_order": "none"}, "notes_on_the_results": {"notes": ["The conduction band comes within 0.02 eV of its bottom at Γ too.", "The remaining notes are on the crystal's structure and ground state.", "Without spin–orbit coupling, a wide gap in r²SCAN of an oxide of Bi is typically within about 10% of the measured edge of absorption."]}, "run_times": {"this_property": ["r²SCAN single point with band energies, 5 runs (8 atoms, 90 k-points): from 6 s (bands at 310 k-points) to 8 s (bands at 320 k-points) on 16 vCPUs (AMD EPYC), summing to 37 s.", "r²SCAN single point with band energies (8 atoms, 90 k-points, bands at 1 k-point): 9 s on 4 vCPUs (AMD EPYC).", "BoltzTraP2, band interpolation and Boltzmann transport (8 atoms, 2 bands, 775 irreducible k-points): 16 s on 4 vCPUs (Intel Xeon).", "Together these used 12 vCPU-minutes."]}}